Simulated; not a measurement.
{"formula": "InAlAs2", "space_group": "R3m", "property": "point defect", "of": {"defect": "As on In's site"}, "method": {"name": "HSE06 supercell at one k-point, with the atoms held where r²SCAN+rVV10 left them after a search in PBEsol, and corrected for its size", "program": "VASP 6.6.1, with our DFT code for the band gap and the permittivities, and pydefect 0.10.1 for the correction", "known_error": "This sort of defect wasn't checked systematically, but donors' levels deeper than 0.1 eV were 0.3 eV from measured ones on average, and anion vacancies' 0.5 eV."}, "notes": ["Charges from +2 to −4 were calculated, in a supercell of 48 atoms whose images lie 11.0 Å apart. There, at one mean-value k-point, away from Γ, VASP relaxed 28 defect structures with PBEsol, and then, with r²SCAN+rVV10, the best at each charge that the defect held. A relaxation stops, often at its first step in the second functional, once it is predicted to gain under 4 meV more in the first or 8 meV in the second, and that gain is counted. One that runs out of steps may have up to 50 meV left. The size correction (after Kumagai and Oba) uses a static permittivity of 12.2.", "Only the nearest neighbours are listed, so longer bonds may be left out."], "caution": "The crystal's structure or ground state is in some doubt; see the notes after the results.", "structure": {"cell": {"a": 4.149, "c": 20.368}, "sites": [["In", "3a", 0, 0, 0], ["Al", "3a", 0, 0, 0.4989], ["As", "3a", 0, 0, 0.1293], ["As", "3a", 0, 0, 0.6186]], "relaxed_in": "r²SCAN+rVV10", "starting_structure": "a guess, made by putting other elements into another crystal's structure, and relaxing or resizing it with learned potentials"}, "values": {"host_band_gap_eV": 1.38, "stable_charges": [2, 1, 0], "transition_levels": [{"charges": "+2/+1", "above_valence_band_eV": 0.39, "below_conduction_band_eV": 0.99}, {"charges": "+1/0", "above_valence_band_eV": 0.75, "below_conduction_band_eV": 0.63}]}, "ground_state": {"method": "r²SCAN+rVV10", "program": "our DFT code", "energy_above_hull_meV_per_atom": 25, "magnetic_order": "none"}, "notes_on_the_results": {"notes": ["VASP then ran HSE06 on four of the defect's structures and on the perfect cell, with the atoms held. Those are the states that were stable in r²SCAN or might become so, and the hybrid hasn't tested any other charge. The valence-band top is the perfect cell's highest level, moved by r²SCAN's step from its k-point to the true top, and the gap of 1.4 eV is HSE06's by our DFT code.", "As the Fermi level rises through the gap, the defect's charge goes from +2 to +1, then 0. (+2/+1) lies 0.39 eV above the valence-band top and 0.99 eV below the conduction-band bottom. (+1/0) lies 0.75 eV above the valence-band top and 0.63 eV below the conduction-band bottom. No negative state was found to be stable in the gap (though the crossing (0/−1) lies only 0.48 eV inside the conduction band).", "Counting from the valence-band top, the study from r²SCAN+rVV10's energies, in the same gap, has (+2/+1) at 0.27 eV; (+1/0) at 0.69 eV.", "At a charge of +2, it has 4 As at 2.45 to 2.52 Å, where In had 4 As at 2.59 to 2.63 Å. At a charge of +1, with one unpaired electron and 37% of the atoms' spin on one As, it has 4 As at 2.47 to 2.70 Å, where In had 4 As at 2.59 to 2.63 Å. At a charge of 0, it has 4 As at 2.51 to 2.87 Å, where In had 4 As at 2.59 to 2.63 Å.", "The remaining notes are on the crystal's structure and ground state.", "The crystal lies 25 meV per atom above another structure of this formula, one from Alexandria in space group I-42d.", "At its size, the gap in r²SCAN+rVV10 is typically 20 to 40% too narrow, by our tests, and can be under half the real one."]}, "run_times": {"this_property": ["Our DFT code, r²SCAN single point, 2 runs (4 atoms): 5 s (108 k-points) and 5 s (392 k-points) on 4 vCPUs (AMD EPYC).", "Our DFT code, r²SCAN single point with band energies, 3 runs (4 atoms): from 5 s (108 k-points, bands at 68 k-points) to 6 s (196 k-points, bands at 4 k-points) on 4 vCPUs (AMD EPYC), summing to 17 s.", "Our DFT code, HSE06 single point with band energies (4 atoms, 196 k-points, bands at 1 k-point): 26 s on 16 vCPUs (AMD EPYC).", "Our DFT code, r²SCAN DFPT Γ-point phonons, permittivity and Born charges with their ground state (4 atoms, 256 k-points, 1,372-point k-mesh for the density and further k-points of its own for the field's response): 38 s on 16 vCPUs (AMD EPYC).", "pydefect, finite-size charge corrections, 32 runs: 2 to 3 s each on 4 vCPUs, summing to 67 s.", "Its runs, timed or not, include those on the perfect crystal, and the semilocal search for the defect's structures."]}}